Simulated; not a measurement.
{"property": "capture of carriers at a defect's level", "host": "4H-SiC", "formula": "SiC", "space_group": "P6_3mc", "defect": "Cd on a site of Si", "symbol": "Cd_Si", "level": "(0/-1)", "lies_on": "the hexagonal site of Si", "series": ["Capture at the levels of Cd_Si in 4H-SiC", "Capture at the (0/-1) level of Cd_Si in 4H-SiC, alone and with a neighbouring defect", "Capture at the (0/-1) level of defects on a site of Si in 4H-SiC", "Capture at the (0/-1) level of Cd on a group-IV site, in several hosts"], "method": "Every value is calculated by DFT, and not measured, in our plane-wave PAW DFT code. Each is under its method's name: the screened hybrid HSE06; DD-r²SCAN, which is r²SCAN with a share of 1/ε∞ = 0.151 of unscreened exact exchange; the middle-range hybrid HISS; or plain r²SCAN, whose gap is too narrow. The cell has 160 sites, on r²SCAN's lattice, with a shifted 2×2×2 k-mesh and smooth cutoffs centred on 390 eV (HSE06, DD-r²SCAN, HISS and r²SCAN). Each charge's start came from a search of many sites, shapes and spins in r²SCAN and HSE06. HSE06 relaxed those starts. To find two states that a downhill path joins, one charge's structure is then given the other charge and relaxed. Each method relaxed both states at those spins, and followed each along the line through the minima, with closed shells kept unpolarised. Lower electronic states were searched for at both minima's structures, and not at the other points. The points take a looser SCF tolerance than the default, which moved a test's energy by under 0.2 meV. Where the carrier leaves its orbital on the defect, the difference of the two curves is extended as a straight line. Levels have Kumagai and Oba's correction (Phys. Rev. B 89, 195205), and count from that method's own band edges. The ions beyond the cell are added, as a second vibration that a point charge displaces, to the relaxation energies, Huang–Rhys factors, light, barriers and cross-sections. Cross-sections follow Alkauskas, Yan and Van de Walle (Phys. Rev. B 90, 075202), on each method's anharmonic curves. All take HSE06's electron–phonon coupling with the bands within 26 meV of the edge, uncorrected for the cell's charge, and a point charge's Sommerfeld factor at HSE06's harmonic mean mass. That analysis is by our own code. There is no spin–orbit coupling, dispersion term, vibrational entropy or narrowing of the gap by vibrations.", "lab_check": {"result": "This kind missed most of the marks that were set before it was compared with measurements. Only its levels passed. The figures are HSE06's, mostly for Si, Ge and GaN, and no gate oxide or silicon nitride was checked.", "levels": "Passed in HSE06 and DD-r²SCAN, and missed in the other two. 55 of 57 were found, and missed by 0.13 eV on average (10% of the gap), and by up to 0.67. DD-r²SCAN's missed by 0.13, HISS's by 0.18 and r²SCAN's by 0.28. Differences within a host missed by 0.14 eV, which is 90% of their mean size, though those over 0.2 eV had the right sign in 93% of pairs. The only three in oxides (Ga₂O₃ and ZnO) were all about 0.4 eV too shallow (34 to 71% of their depth). HSE06's gaps of GaN and AlN are 8% too narrow, and the other hybrids' 5 to 16% too wide. Oxides' gaps may be further off.", "relaxation_energies": "Missed. 20 were too large by 0.17 eV on average (53% of the measured mean), as an offset and not a factor, and the other hybrids' were larger still. In GaN about 0.07 eV of that comes from how the measured ones are defined. Changes within a host were good to 28%, and those over 0.1 eV had the right sign in 96% of pairs. Ten phonon energies were 37% too low, largely as they leave out the ions beyond the cell.", "light": "Missed. All 16 energies were too low, by 0.45 eV on average (17%; DD-r²SCAN's missed by 12% and HISS's by 11%) and by up to 1.3 in ZnO, though changes over 0.2 eV within a host all had the right sign. Ten widths in GaN were within 11% on average, but their order was unreliable.", "cross_sections": "Missed badly. 30 of 44 got a value. The 16 that release under three times their relaxation energy were off by a median factor of 10, and by up to 10⁵. The other 14 were off by a median factor of about 6,000, and by up to 10¹⁰ or more, nearly all too low, as were all 7 at attractive centres.", "barriers": "Missed. The cross-sections' own had a value for only 11, which missed by 0.02 eV on average, or as much as their size. Of the 16 classical barriers on the curves, 8 were under 0.1 eV, and the rest were 0.12 to 2.3 eV. So a high barrier or a small cross-section here doesn't show that the real capture is slow."}, "known_error": "A random sample, of 69 levels of 25 defects, was repeated in HSE06 in a cell about twice as large, at one k-point. In gaps over 2 eV the levels moved by 0.3% of the gap on average, the relaxation energies by 1.5% of their mean and the barriers by 5% of theirs. In narrower gaps those were 1.3%, 7% and 27%, the last mostly in a few cases. Cross-sections typically moved under twofold, but at worst by over 10⁵ (in Ge). By the later, fuller set of those repeats, about one in nine distances between the minima, and one in seven Huang–Rhys factors, moved by 10% or more. Searching 26 crossings in all coordinates changed their barriers by about 20% of their mean, and lowered 5 by over 0.1 eV. In a small cell, VASP's HSE06 repeated 172 sums of the two relaxation energies to 0.3% of their mean in the wider gaps, and to 0.5% in the narrower. In one more it ended in another electronic state, and was 55% higher. A barrier that rests on an extended curve is rough. Searching 47 defects again, with three times the random moves, found a state that was over 0.1 eV lower at 5 of their 154 stable charges (3%), all in oxides.", "definitions": "Q is the mass-weighted distance along the straight line from the higher charge's minimum (x = 0) to the lower's (x = 1). A charge's relaxation energy is its energy at the other's structure above its own minimum. Its phonon energy is from the cell's curvature along Q about that minimum, and its Huang–Rhys factor counts the phonons in its relaxation. A barrier on the curves is the least classical energy at which the two states meet, with the carrier at its band's edge. Tunnelling or a crossing off the line can make a real activation energy far lower, and a repulsive centre's field adds to it. Marcus's is (released − λ)²/4λ, for the mean relaxation energy λ, where the two are within twofold. A capture is inverted if it releases more than the final charge's relaxation energy. Light's energies are vertical ones, between the level and that band's edge. They're given where they lie in the gap and both charges keep the carrier on the defect, and don't show that it glows. A width is at half height, for a Gaussian. It takes one vibration along the line for all those in the cell, and so is narrower than they would give wherever soft and stiff ones both take part. A cross-section is for direct capture by many phonons alone, into one final structure, and is the coefficient over √(3kT/m), with the density-of-states mass. It leaves out capture through excited or hydrogen-like states, other vibrations, Auger capture and light, so a real one can be far larger. The carrier is taken to be in its band, though many oxides trap holes by themselves. A host's atom between the sites, with an empty site beside it, has sometimes just swung aside by about 1 Å, with its bonds whole. A small v is a vacancy.", "notes_with_values_in_HSE06_unless_they_name_another_method": ["Some of these results are doubtful; see the notes after them."], "band_gap_eV": {"HSE06": 3.14, "DD-r²SCAN": 3.5, "HISS": 3.68, "r²SCAN": 2.61}, "level_above_valence_band_eV": {"HSE06": 0.93, "DD-r²SCAN": 1.09, "HISS": 1.14, "r²SCAN": 0.67}, "distance_between_the_minima_u½Å": {"HSE06": 0.87, "DD-r²SCAN": 0.88, "HISS": 1.0, "r²SCAN": 0.74}, "longest_move_of_an_atom_Å": {"HSE06": 0.05, "DD-r²SCAN": 0.05, "HISS": 0.06, "r²SCAN": 0.04}, "part_of_each_relaxation_energy_from_ions_beyond_the_cell_eV": 0.09, "states": [{"charge": 0, "net_spin_μB": 2, "structure_in_HSE06": "One Cd lies on a 4-fold site of Si, with 4 C at 2.11 to 2.19 Å.", "relaxation_energy_eV": {"HSE06": 0.28, "DD-r²SCAN": 0.29, "HISS": 0.33, "r²SCAN": 0.23}, "phonon_energy_meV": {"HSE06": 45, "DD-r²SCAN": 44, "HISS": 41, "r²SCAN": 46}, "Huang_Rhys_factor": {"HSE06": 5.1, "DD-r²SCAN": 5.4, "HISS": 6.7, "r²SCAN": 3.9}}, {"charge": -1, "net_spin_μB": 1, "structure_in_HSE06": "One Cd lies on a 4-fold site of Si, with 4 C at 2.13 to 2.23 Å.", "relaxation_energy_eV": {"HSE06": 0.31, "DD-r²SCAN": 0.34, "HISS": 0.41, "r²SCAN": 0.24}, "phonon_energy_meV": {"HSE06": 52, "DD-r²SCAN": 54, "HISS": 53, "r²SCAN": 52}, "Huang_Rhys_factor": {"HSE06": 5.0, "DD-r²SCAN": 5.5, "HISS": 6.8, "r²SCAN": 3.6}}], "electron_capture": {"reaction": "Cd_Si(0) + e⁻ → Cd_Si(-1)", "centre": "neutral", "energy_released_eV": {"HSE06": 2.21, "DD-r²SCAN": 2.42, "HISS": 2.54, "r²SCAN": 1.94}, "barrier_rests_on_an_extended_curve_in": "HSE06, DD-r²SCAN, HISS and r²SCAN", "barrier_on_the_curves_eV": {"HSE06": "over 2.5", "DD-r²SCAN": "over 2.5", "r²SCAN": "over 2.5"}, "Marcus's_barrier_eV": {"HSE06": "over 2.5", "DD-r²SCAN": "over 2.5", "HISS": "over 2.5", "r²SCAN": "over 2.5"}, "emitted_light_eV": {"HSE06": 1.9, "DD-r²SCAN": 2.07, "HISS": 2.13, "r²SCAN": 1.7}, "its_width_at_0_K_eV": {"DD-r²SCAN": 0.37, "HISS": 0.41, "r²SCAN": 0.29}, "absorbed_light_that_frees_the_carrier_eV": {"HSE06": 2.49, "DD-r²SCAN": 2.71, "HISS": 2.87, "r²SCAN": 2.17}, "doubts_on_the_cross_section": "In HSE06 the capture releases over three times its relaxation energy, where one vibration gives far too little, and other routes usually take over.", "direct_multiphonon_cross_section_at_300_K_cm²": {"HSE06": "under 1e-24", "DD-r²SCAN": "under 1e-24", "HISS": "under 1e-24", "r²SCAN": "under 1e-24"}, "in_HSE06": {"coupling_eV_per_u½Å": 0.0089, "coupling_taken_at": "Cd_Si(-1)", "Sommerfeld_factor_at_300_K": 1.0}}, "hole_capture": {"reaction": "Cd_Si(-1) + h⁺ → Cd_Si(0)", "centre": "attractive", "energy_released_eV": {"HSE06": 0.93, "DD-r²SCAN": 1.09, "HISS": 1.14, "r²SCAN": 0.67}, "barrier_rests_on_an_extended_curve_in": "HSE06, DD-r²SCAN, HISS and r²SCAN", "Marcus's_barrier_eV": {"HSE06": 0.33, "DD-r²SCAN": 0.47, "HISS": 0.4, "r²SCAN": 0.2}, "emitted_light_eV": {"HSE06": 0.65, "DD-r²SCAN": 0.79, "HISS": 0.81, "r²SCAN": 0.43}, "its_width_at_0_K_eV": {"HSE06": 0.33, "DD-r²SCAN": 0.33, "HISS": 0.34, "r²SCAN": 0.3}, "absorbed_light_that_frees_the_carrier_eV": {"HSE06": 1.24, "DD-r²SCAN": 1.43, "HISS": 1.55, "r²SCAN": 0.91}, "doubts_on_the_cross_section": "In HSE06 the capture releases over three times its relaxation energy, where one vibration gives far too little, and other routes usually take over. An attractive centre often captures much faster through its hydrogen-like states.", "direct_multiphonon_cross_section_at_300_K_cm²": {"HSE06": 3.3e-16, "DD-r²SCAN": 4.6e-17, "HISS": 5.7e-17, "r²SCAN": 2.4e-15}, "its_range_among_the_hybrids_in_decades": 0.9, "in_HSE06": {"coupling_eV_per_u½Å": 0.095, "coupling_taken_at": "Cd_Si(-1)", "Sommerfeld_factor_at_300_K": 13.0, "coefficient_at_300_K_cm³_per_s": 3e-09, "cross_section_cm²": {"150 K": 4.1e-16, "450 K": 4.2e-16}, "its_activation_energy_near_300_K_eV": 0.01}}, "agreement_between_methods": {"the_level_lies": {"in the gap's lower half": "HSE06, DD-r²SCAN, HISS and r²SCAN"}, "the_lower_barrier_on_the_curves_is": {"the hole's": "HSE06, DD-r²SCAN, HISS and r²SCAN"}, "the_electron's_capture_is": {"inverted": "HSE06, DD-r²SCAN, HISS and r²SCAN"}, "the_hole's_capture_is": {"inverted": "HSE06, DD-r²SCAN, HISS and r²SCAN"}, "range_of_λ_among_the_hybrids_as_percent_of_its_mean": 22}, "atoms_in_HSE06": {"orbital_that_takes_the_carrier": "By Löwdin's projections at x = 0.5 and one k-point, which can make like atoms differ, it has 31% on C4 (mostly p), 25% on C3 (mostly p) and 7% on Cd1 (mostly p), and 8% on the half of the atoms that is furthest from the defect.", "bonds_and_near_distances_that_change_most_Å_from_0_to_-1": ["C4–Cd1 2.190 → 2.134", "C2–Cd1 2.178 → 2.230", "Si2–C4 1.856 → 1.810", "C3–Cd1 2.180 → 2.135", "Si1–C3 1.855 → 1.811", "C1–Cd1 2.109 → 2.137"], "columns": "atom | place at x = 0, in Å from the defect's middle | move to x = 1, in Å | moments at x = 0 and 1, in μB | Bader charges likewise", "nearest_atoms": ["Cd1 | 0.00 0.00 0.00 | 0.04 -0.02 -0.03 | 0.23 0.11 | 0.76 0.74", "C1 | 0.01 0.00 2.11 | -0.02 0.01 0.00 | 0.02 0.03 | -2.62 -2.63", "C2 | -1.76 1.01 -0.80 | -0.03 0.01 0.01 | 0.30 0.38 | -2.37 -2.33", "C3 | 0.00 -2.03 -0.80 | -0.02 0.01 0.02 | 0.31 0.05 | -2.37 -2.62", "C4 | 1.77 1.02 -0.80 | -0.03 0.01 0.02 | 0.33 0.04 | -2.35 -2.63", "Si1 | -1.56 -2.70 -0.04 | 0.02 -0.01 -0.02 | 0.03 0.00 | 2.86 2.87", "Si2 | 1.56 2.70 -0.04 | 0.02 -0.02 -0.02 | 0.04 0.00 | 2.86 2.87", "Si3 | 3.12 0.00 -0.04 | -0.02 0.03 -0.02 | 0.04 0.01 | 2.86 2.86", "Si4 | 1.56 0.90 -2.62 | 0.01 0.01 0.04 | 0.02 0.00 | 2.88 2.88"]}, "curves_in_HSE06": {"columns": "x | Q in u½Å | the cell's energy in eV above its own minimum, of Cd_Si(0) | of Cd_Si(-1). Brackets mark a point that the curve leaves out, as one charge's electrons are changing their state there or before it, and a dash one that wasn't obtained.", "points": ["-3.67 | -3.17 | 2.596 | –", "-2.72 | -2.35 | 1.404 | –", "-1.82 | -1.58 | 0.616 | –", "-0.87 | -0.76 | 0.136 | (0.523)", "0.00 | 0.00 | 0.000 | (0.225)", "0.25 | 0.22 | 0.011 | 0.132", "0.50 | 0.43 | 0.047 | 0.060", "0.75 | 0.65 | 0.107 | 0.015", "1.00 | 0.87 | 0.193 | 0.000", "1.76 | 1.53 | (0.479) | 0.148", "2.53 | 2.19 | – | 0.609", "3.30 | 2.86 | – | 1.406", "4.10 | 3.55 | – | 2.605"]}, "host_crystal": {"primitive_cell_Å": ["3.0779 0.0000 0.0000", "-1.5390 2.6655 0.0000", "0.0000 0.0000 10.0772"], "supercell_matrix": [[0, 4, 0], [2, -1, -1], [-5, -2, 0]], "nearest_image_Å": 12.3, "means_over_directions_in_r²SCAN": {"optical_permittivity": 6.64, "static_permittivity": 10.0, "mean_longitudinal_optical_phonon_meV": 121}, "masses_of_one_band_and_valley_in_HSE06": {"electron": {"density_of_states": 0.35, "harmonic_mean": 0.34}, "hole": {"density_of_states": 1.6, "harmonic_mean": 0.68}}}, "notes_on_the_results": {"notes_with_values_in_HSE06_unless_they_name_another_method": ["In HSE06 the carrier changes its orbital on the defect between the minima. The curves keep to one orbital, so barriers beyond that change are less sure."]}, "run_times": ["HSE06 relaxation and search for lower electronic states in our DFT code, 2 runs (160 atoms): 26 to 41 s each on one H200.", "HSE06 relaxation and search for lower electronic states in our DFT code (160 atoms): 30 s on one H100.", "HSE06 in our DFT code: both charges' relaxations, the points of both curves, and the searches for lower electronic states (160 atoms): 214 s on one H200.", "HSE06 relaxation of the perfect supercell, and band edges in the primitive cell, in our DFT code (160 atoms): 12 s on one H200.", "HSE06 electron–phonon couplings with the band edges in our DFT code (160 atoms): 133 s on one H200.", "DD-r²SCAN in our DFT code: both charges' relaxations, the points of both curves, and the searches for lower electronic states (160 atoms): 281 s on one H200.", "DD-r²SCAN relaxation of the perfect supercell, and band edges in the primitive cell, in our DFT code (160 atoms): 15 s on one H100.", "HISS in our DFT code: both charges' relaxations, the points of both curves, and the searches for lower electronic states (160 atoms): 260 s on one H200.", "HISS relaxation of the perfect supercell, and band edges in the primitive cell, in our DFT code (160 atoms): 33 s on one H200.", "r²SCAN in our DFT code: both charges' relaxations, the points of both curves, and the searches for lower electronic states (160 atoms): 628 s on 32 vCPUs (AMD EPYC).", "r²SCAN relaxation of the perfect supercell, and band edges in the primitive cell, in our DFT code (160 atoms): 17 s on 32 vCPUs (AMD EPYC)."]}